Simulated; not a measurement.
{"formula": "Ca3Pt2Ge3", "space_group": "Cmcm", "property": "relaxed structure and formation energy", "method": {"name": "r²SCAN", "program": "our DFT code", "known_error": "On alloys and other crystals with few anions or none in our tests, it missed measured formation enthalpies by 0.05 eV per atom and volumes by 1.5% on average. Its competing phases and elements may have used any of our builds. Put on one zero, their energies agreed within 0.13 meV per atom in nine of ten, but about one magnetic run in fifty ended in another state."}, "notes": ["A learned potential took the relaxation's first steps, and DFT finished it. No distortion of lower symmetry was looked for, except any that an order of spins or orbitals brings, so the crystal may be unstable against one.", "The values with spin–orbit coupling rest on a further run, with no atom moved. All the others leave it out. In our tests on six compounds, our DFT code and VASP differed by 0.01 eV per atom on average in the coupling's effect on the formation energy.", "The hull is built from a list of measured and predicted phases of these elements, in the same method. Most of those were relaxed by a learned potential and then loosely by DFT, which in a few left the potential's cell as it was.", "In our tests the cohesive energies of 22 transition metals missed by 0.4 eV per atom on average, and a compound carries its elements' errors in proportion.", "The states at the Fermi level are averaged over about 0.1 eV.", "A label such as Ca1 counts that element's sites, in the structure's order.", "The formation energy is relative to fcc Ca, fcc Pt and diamond Ge.", "Our list of phases has no other structure of this formula, so none was compared."], "values": {"formation_energy_eV_per_atom": -0.918, "energy_above_hull_meV_per_atom": 12, "cohesive_energy_eV_per_atom": 4.57, "band_gap_eV": 0.0, "states_at_fermi_level_per_eV_per_atom": 0.46, "unenhanced_sommerfeld_coefficient_mJ_per_K2_per_mol_of_atoms": 1.08, "density_g_per_cm3": 7.18, "volume_Å3_per_atom": 21.04, "magnetic_order": "none", "formation_energy_with_spin_orbit_eV_per_atom": -0.907, "band_gap_with_spin_orbit_eV": 0.0, "states_at_fermi_level_with_spin_orbit_per_eV_per_atom": 0.46, "dimensions_of_bonding": 3, "is_polar": false, "nearest_neighbours_Å": {"Pt–Ge": 2.51, "Ca–Ge": 3.04, "Ca–Pt": 3.07}, "neighbours": {"Ca1": "5 Ge (2 at 3.04, 2 at 3.12 and 1 at 3.19 Å), 4 Pt at 3.17 Å and 6 Ca (2 at 3.61 and 4 at 3.76 Å)", "Ca2": "4 Pt (1 at 3.07, 2 at 3.14 and 1 at 3.32 Å), 7 Ge at 3.08 to 3.32 Å and 4 Ca (1 at 3.61, 1 at 3.72 and 2 at 3.76 Å)", "Pt": "4 Ge (2 at 2.51, 1 at 2.58 and 1 at 2.69 Å) and 6 Ca at 3.07 to 3.32 Å", "Ge1": "2 Pt at 2.58 Å (115° apart) and 7 Ca (2 at 3.04, 4 at 3.09 and 1 at 3.19 Å)", "Ge2": "3 Pt (2 at 2.51 and 1 at 2.69 Å), 1 Ge at 2.86 Å and 6 Ca at 3.08 to 3.32 Å"}, "shortest_distances_of_other_pairs_Å": {"Pt–Pt": 3.77}, "lowest_mixture_of_other_formulas": [{"formula": "CaPtGe", "space_group": "Pnma", "share_of_atoms": 0.562, "formation_energy_eV_per_atom": -0.979, "structure_is_from": "the Materials Project"}, {"formula": "Ca3PtGe3", "space_group": "C2/m", "share_of_atoms": 0.438, "formation_energy_eV_per_atom": -0.868, "structure_is_by_analogy": true}], "energy_above_that_mixture_meV_per_atom": 12}, "structure": {"cell": {"a": 4.36, "b": 10.635, "c": 14.523}, "sites": [["Ca", "4c", 0, 0.1328, 0.25], ["Ca", "8f", 0, 0.4146, 0.1117], ["Pt", "8f", 0, 0.2972, 0.6002], ["Ge", "4c", 0, 0.8326, 0.25], ["Ge", "8f", 0, 0.1254, 0.0354]], "relaxed_in": "r²SCAN", "before_relaxation": {"source": "a calculated one from the Alexandria database", "space_group": "Cmcm", "cell": {"a": 4.404, "b": 10.67, "c": 14.623}, "sites": [["Ca", "4c", 0, 0.1335, 0.25], ["Ca", "8f", 0, 0.4154, 0.1122], ["Pt", "8f", 0, 0.2964, 0.6003], ["Ge", "4c", 0, 0.8341, 0.25], ["Ge", "8f", 0, 0.1253, 0.0351]]}}, "notes_on_the_results": {"notes": ["The relaxed crystal is itself among the listed phases, one from Alexandria.", "No lower state came from starting with parallel or opposed spins."]}, "run_times": {"relaxation_and_ground_state": ["The learned potential PET-MAD, first guess at the structure, which DFT may not use (16 atoms): 18 s on 4 vCPUs (Intel Xeon).", "Our DFT code, r²SCAN single point, 9 runs: from 14 s (16 atoms, 30 k-points, spin-polarised) to 1.8 min (32 atoms, 60 k-points, spin-polarised, light settings) on 4 vCPUs, summing to 8.2 min.", "Our DFT code, r²SCAN single point (16 atoms, 120 k-points, spin-polarised, light settings): 24 s on 16 vCPUs (Intel Xeon).", "Our DFT code, r²SCAN relaxation (16 atoms, 120 k-points, 7 steps): 36 s on 4 vCPUs (AMD EPYC 9R45).", "Our DFT code, r²SCAN single point with band energies (16 atoms, 180 k-points, bands at 147 k-points): 1.7 min on 4 vCPUs (Intel Xeon 6975P-C).", "Our DFT code, r²SCAN single point with density of states (16 atoms, 54 k-points, 432-point k-mesh for the density of states): 62 s on 4 vCPUs (Intel Xeon 6975P-C).", "Our DFT code, r²SCAN+SOC single point with density of states (16 atoms, 54 k-points, 432-point k-mesh for the density of states): 64 s on 16 vCPUs (Intel Xeon 6975P-C).", "Together these used 71 vCPU-minutes."]}}